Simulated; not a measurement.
{"formula": "AgIn2AsSe2", "space_group": "I-4m2", "property": "refractive index and optical absorption", "method": {"name": "r²SCAN+rVV10 by independent particles, moved to HSE06's gap, without excitons, local fields, phonons or spin–orbit coupling", "program": "dft"}, "notes": ["The remaining notes are on the crystal's structure and ground state.", "r²SCAN+rVV10 puts Cu's and Ag's filled d levels too high, so such a compound's gap is typically 0.6 to 1.1 eV too narrow, and can close."], "caution": "Some of these results are doubtful; see the notes after them.", "structure": {"cell": {"a": 4.247, "c": 18.492}, "sites": [["Ag", "2a", 0, 0, 0], ["In", "4e", 0, 0, 0.3327], ["As", "2c", 0, 0.5, 0.25], ["Se", "4f", 0, 0.5, 0.5841]], "relaxed_in": "r²SCAN+rVV10", "starting_structure": "a calculated one, made by putting other elements into a structure from the Materials Project or the Crystallography Open Database and relaxing it with the learned potential PET-OMat"}, "values": {"refractive_index_at_589_nm": null, "onset_of_direct_absorption_at_1_per_μm_eV": null}, "ground_state": {"method": "r²SCAN+rVV10", "program": "dft", "energy_above_hull_meV_per_atom": 15, "magnetic_order": "none"}, "notes_on_the_results": {"notes": ["The unshifted direct gap is under 0.15 eV. The dipoles grow as one over that gap, and a shift doesn't shrink them, so the absorption near the edge can be far too high. So none of the figures in these notes is given as a value.", "Optical spectrum by independent particles, in the DFT code with r²SCAN+rVV10, without excitons, local fields, phonons or spin–orbit coupling. Every transition is moved up by 0.49 eV, which makes the least direct gap 0.54 eV, as in HSE06. That is also its band gap.", "The transition across r²SCAN+rVV10's least direct gap, at Γ, is allowed: its Kane energy 2|p|²/m is 4.43 eV, as a mean over polarisations (6.6 across c and 0.00 along c). That is summed over the 2 transitions within about 0.03 eV of the lowest.", "Averaged over polarisations, absorption reaches 1 per μm (10⁴ cm⁻¹) at 0.55 eV, which is at the band gap of 0.54 eV, and 10 per μm at 2.04 eV. At 589 nm (2.10 eV) it is 12 per μm.", "Some polarisation reaches 1 per μm at 0.54 eV, and at 0.82 eV all of them do, a spread of 0.28 eV. By axis, it is first reached at 0.54 eV across c and 0.82 eV along c.", "Up to 8 eV, the mean ε₂ has peaks of 6.6 at 3.1 eV, 9.4 at 4.7 eV and 11 at 5.4 eV.", "With the ions held, the mean permittivity is 9.64 in the static limit, for a long-wave index of 3.11 and a birefringence of 0.085. At 589 nm the mean refractive index is 3.07 (3.00 across c and 3.22 along c), with a birefringence of 0.219. That photon's energy lies above the direct gap, so the index there is the real part of a complex one, and can change fast with the wavelength. The mean index doesn't rise from 656 nm to 486, where it is 3.04 and 2.98, so it has no Abbe number.", "Sunlight (AM1.5G) offers 65.1 mA/cm² above the band gap of 0.54 eV, of which a film 500 nm thick on a mirror, with no reflection at its front, absorbs 63.6. With only the radiative loss of a perfect absorber with that gap, the film's efficiency would be 16.5%.", "The shift exceeds the gap that it corrects, so the strength of the absorption near the edge is uncertain."], "on_the_method": {"known_error": "Our tests don't cover a spectrum that fails its checks."}}, "run_times": {"this_property": ["HSE06 single point (6 atoms, 147 k-points): 28 s on 16 vCPUs (Intel Xeon).", "HSE06 single point (6 atoms, 147 k-points): 39 s on 16 vCPUs (AMD EPYC).", "HSE06 single point with band energies (6 atoms, 147 k-points, bands at 3 k-points): 44 s on 16 vCPUs (AMD EPYC).", "r²SCAN+rVV10 single point with independent-particle optics, 2 runs (6 atoms, 400 k-points): 31 s (1 k-point for the optics, 9 empty bands) and 11 min (31 empty bands) on 4 vCPUs (Intel Xeon).", "Together these used 75 vCPU-minutes."]}}